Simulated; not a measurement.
{"material": "amorphous SiO₂/largely crystalline HfO₂ with an oxide layer of Ga, at 3.6×10¹⁴ cations/cm²", "family": "thinner and thicker dipole layers between amorphous silica and largely crystalline hafnia", "design": {"dopant": "Ga", "codopant": null, "share": 50, "cations": 4}, "added_cations_1e14_per_cm2": {"Ga": 3.63}, "method": "Learned potentials made this structure. NEP89 quenched the two films, and PET-MAD relaxed them, and then, with every mass set to 25 u, melted the middle of the stack at 5000 K, held it at 3200 K for 4.5 ps, cooled it to 1400 K in 9 ps and then to 100 K, and relaxed it. r²SCAN at 500 eV (PAW, Γ point, dipole correction) then relaxed it for up to 12 steps, towards 0.12 eV/Å. Atoms tagged 0 stayed where the potentials put them, and those tagged 2 moved as one body. The undoped stacks' and crystalline oxides' values were calculated beforehand in the DFT code, with the same PAW files. A threshold shift is the vacuum step of a blank, which is the same stack with a layer of HfO₂, less this stack's. The blank's layer has as many cations as this one. What HSE06 adds to the blank is taken from a blank with eight. No cell was tested for whether bonds still join the silica to the hafnia.", "check_against_measurements": "At this dose the method failed its check. With La, Al and Y, mean shifts from the blank were 0.165 V off, where predicting no shift gives 0.166, though the three came out in the measured order. From the stack with no layer, which wasn't the check's zero, they were 0.05 V off. The measured values were interpolated or scaled from other doses, and the other elements and quantities are unchecked at this one. No measured shift was compared for Ga.", "limits": "There is no silicon channel, gate metal or fixed charge, and the layer was put at the interface by hand. The potentials have no explicit long-range electrostatics. PET-MAD's energies favour large dipoles more than r²SCAN's do, so it probably exaggerates differences between layers. The slab's free faces can set its gap. The melt's height is fixed by an assumed volume for each oxide, which the added thickness mostly repeats.", "note": "This is one small glass. Its step scatters from glass to glass by 0.6 to 1.2 V, depending on the layer, so only the mean of many is a prediction. A state's shares are as the DFT code divides it among the atoms, and another division would give other shares.", "zero_of_the_shifts": "The blank only adds HfO₂ to HfO₂, which should shift nothing, yet its vacuum step lies 0.21 ± 0.05 V from that of the stack with no layer, for an unknown cause. So the zero of these shifts is unsure by about that much, and those from the blank were mostly more negative than the measured ones.", "threshold_shift_of_all_cells_V": {"mean": 0.1, "standard_error": 0.074, "cells": 126, "mean_from_the_stack_with_no_layer": 0.311}, "r2SCAN": {"vacuum_step_hafnia_less_silica_eV": -2.083, "slab_gap_eV": 4.127, "highest_filled_state_shares": {"Si": 0.0, "O": 0.94, "Hf": 0.06, "Ga": 0.0}, "lowest_empty_state_shares": {"Si": 0.0, "O": 0.44, "Hf": 0.53, "Ga": 0.03}, "threshold_shift_V": 0.931, "largest_force_left_eV_per_angstrom": 0.072, "dopants": {"Ga": {"effective_coordination_number": 3.85, "oxygen_bond_angstrom": 1.845, "share_of_its_oxygens_on_Si": 0.64, "share_of_its_oxygens_on_Hf": 0.64}}, "Si_O_Si_bridges": 41, "oxygens_on_one_Si": 14, "O_O_bonds": 0}, "structure_from_the_learned_potentials": {"cell_angstrom": [10.5, 10.5, 28.0], "elements": "Si O O O O Si O Si O O O O O O O O Si O O O O Si Si O Si Si Si Si O O O O O O O O O Si O O O Si Si O O O Si O Si Si Si Si O O Si O O O O O O O Si Si O O Si Si O Si O O Hf O O O Hf O O Hf O Hf Hf Hf O O O Hf Hf Hf O O O O O O O O O O O Hf O Hf Hf O O O Hf Hf O Hf O Hf O O O O O Hf Hf O O O O O Hf O O O O Hf Hf O Hf O O O O O O O Hf Hf Ga O O O Ga O O Ga O Ga", "tags": "1111100110011010000000000111011101111111110010011001101101101011000000012121111111212112121212121221222211211111112122222122211122122111222212221111111111", "positions_angstrom": [[8.611, 9.568, 12.158], [5.282, 3.941, 11.138], [4.805, 10.166, 14.099], [1.772, 7.11, 12.177], [4.297, 10.461, 10.66], [8.188, 0.898, 6.98], [1.486, 5.811, 5.331], [2.926, 0.649, 11.064], [2.677, 4.656, 11.735], [5.612, 6.841, 7.327], [10.018, 4.666, 8.59], [9.449, 0.447, 12.104], [7.758, 5.104, 11.735], [2.063, 1.444, 7.951], [8.681, 9.019, 10.624], [3.98, 1.221, 6.002], [5.26, 0.381, 6.573], [0.76, 6.857, 7.646], [5.217, 0.581, 8.173], [10.128, 4.132, 6.084], [8.543, 2.496, 7.306], [6.962, 6.324, 8.126], [1.515, 7.2, 6.24], [6.756, 0.891, 6.168], [4.861, 9.972, 9.281], [1.501, 5.737, 11.405], [10.107, 1.735, 11.374], [3.169, 10.285, 14.061], [9.312, 0.175, 6.005], [0.937, 2.14, 12.198], [3.84, 3.055, 13.27], [1.634, 5.91, 9.815], [3.102, 7.544, 6.454], [7.038, 9.823, 12.582], [3.246, 2.233, 10.884], [2.482, 8.963, 14.654], [6.263, 9.372, 9.817], [9.17, 4.421, 12.191], [1.816, 0.014, 10.09], [10.365, 1.497, 9.743], [6.478, 5.581, 9.484], [3.824, 3.515, 11.689], [1.259, 4.335, 6.044], [4.125, 8.691, 8.588], [10.488, 5.21, 11.657], [7.865, 5.227, 7.26], [2.407, 1.551, 6.32], [5.478, 6.407, 11.851], [5.322, 6.375, 13.473], [0.943, 5.465, 8.467], [9.067, 4.085, 7.339], [7.745, 9.144, 9.297], [2.684, 0.105, 12.554], [0.387, 9.993, 7.87], [6.195, 9.38, 13.886], [4.336, 2.657, 16.213], [1.448, 0.438, 5.624], [9.393, 4.318, 13.792], [8.165, 1.259, 17.165], [7.754, 7.709, 8.558], [9.072, 2.963, 11.484], [8.077, 10.421, 8.325], [6.292, 5.235, 11.048], [7.612, 2.651, 17.84], [0.643, 8.482, 5.687], [5.111, 9.277, 6.248], [0.287, 9.986, 6.246], [4.492, 8.036, 7.132], [2.027, 2.975, 5.587], [0.948, 0.635, 8.871], [1.867, 4.512, 7.547], [1.955, 3.517, 15.039], [8.391, 9.716, 21.131], [6.084, 2.595, 18.353], [4.51, 9.71, 22.617], [3.001, 4.6, 16.975], [10.138, 0.974, 18.478], [9.051, 8.709, 16.735], [5.858, 9.946, 18.46], [1.866, 6.281, 17.196], [6.012, 7.765, 13.972], [4.818, 7.878, 18.529], [0.556, 0.955, 22.228], [2.121, 9.574, 17.443], [7.276, 0.968, 20.848], [8.614, 6.294, 18.714], [5.84, 4.97, 14.06], [5.808, 0.962, 22.241], [7.168, 6.018, 17.148], [3.148, 6.201, 21.137], [3.414, 9.636, 19.073], [1.701, 9.703, 22.655], [5.894, 6.082, 18.819], [4.51, 6.204, 22.619], [3.374, 6.178, 18.97], [1.702, 6.2, 22.656], [2.497, 1.07, 14.804], [6.955, 6.216, 22.669], [1.705, 2.701, 22.655], [8.107, 4.071, 17.216], [4.56, 4.46, 20.654], [0.558, 7.953, 22.232], [4.556, 0.958, 20.656], [0.557, 4.453, 22.231], [2.33, 2.355, 16.692], [3.435, 0.587, 17.083], [4.513, 2.712, 22.61], [0.681, 9.736, 18.927], [4.216, 4.24, 15.094], [9.988, 8.02, 18.523], [8.512, 6.449, 15.5], [4.624, 1.031, 18.577], [0.655, 6.19, 18.827], [9.963, 4.49, 18.484], [9.803, 0.967, 20.644], [3.435, 2.713, 18.919], [9.808, 7.961, 20.648], [4.56, 7.952, 20.659], [9.76, 9.716, 22.602], [5.807, 4.463, 22.243], [8.393, 6.216, 21.137], [1.171, 6.393, 15.054], [7.278, 7.964, 20.851], [6.956, 2.714, 22.663], [6.953, 9.714, 22.66], [8.618, 9.726, 18.955], [4.524, 4.526, 18.41], [6.428, 7.91, 17.141], [2.029, 0.953, 20.84], [9.762, 6.211, 22.61], [8.696, 2.669, 19.082], [8.391, 2.717, 21.132], [3.146, 9.704, 21.138], [0.891, 0.724, 16.907], [7.415, 9.758, 17.226], [9.234, 8.563, 13.293], [9.805, 4.464, 20.648], [2.034, 7.951, 20.847], [7.278, 4.47, 20.853], [2.03, 4.452, 20.842], [5.511, 4.997, 16.638], [9.764, 2.712, 22.604], [5.809, 7.96, 22.246], [3.146, 2.704, 21.133], [2.231, 7.306, 13.898], [3.395, 7.878, 17.114], [0.174, 4.937, 16.712], [0.861, 8.036, 17.061], [10.086, 5.404, 15.029], [3.799, 6.302, 14.118], [7.241, 9.62, 15.141], [8.67, 8.211, 14.962], [0.642, 2.789, 18.306], [2.007, 2.409, 13.6]]}, "structure_after_r2SCAN": {"cell_angstrom": [10.5, 10.5, 28.0], "elements": "Si O O O O Si O Si O O O O O O O O Si O O O O Si Si O Si Si Si Si O O O O O O O O O Si O O O Si Si O O O Si O Si Si Si Si O O Si O O O O O O O Si Si O O Si Si O Si O O Hf O O O Hf O O Hf O Hf Hf Hf O O O Hf Hf Hf O O O O O O O O O O O Hf O Hf Hf O O O Hf Hf O Hf O Hf O O O O O Hf Hf O O O O O Hf O O O O Hf Hf O Hf O O O O O O O Hf Hf Ga O O O Ga O O Ga O Ga", "tags": "1111100110011010000000000111011101111111110010011001101101101011000000012121111111212112121212121221222211211111112122222122211122122111222212221111111111", "positions_angstrom": [[8.501, 9.661, 12.151], [5.182, 4.011, 11.149], [4.672, 10.284, 14.104], [1.676, 7.184, 12.155], [4.297, 10.52, 10.647], [8.188, 0.898, 6.98], [1.486, 5.811, 5.331], [2.913, 0.692, 11.039], [2.568, 4.698, 11.801], [5.612, 6.841, 7.327], [10.018, 4.666, 8.59], [9.305, 0.558, 12.068], [7.653, 5.181, 11.75], [2.063, 1.444, 7.951], [8.631, 9.045, 10.649], [3.98, 1.221, 6.002], [5.26, 0.381, 6.573], [0.76, 6.857, 7.646], [5.217, 0.581, 8.173], [10.128, 4.132, 6.084], [8.543, 2.496, 7.306], [6.962, 6.324, 8.126], [1.515, 7.2, 6.24], [6.756, 0.891, 6.168], [4.861, 9.972, 9.281], [1.418, 5.796, 11.406], [10.016, 1.805, 11.316], [3.034, 10.384, 14.048], [9.312, 0.175, 6.005], [0.833, 2.207, 12.15], [3.736, 3.086, 13.27], [1.63, 5.902, 9.819], [3.102, 7.544, 6.454], [6.921, 9.928, 12.568], [3.179, 2.288, 10.866], [2.34, 9.066, 14.652], [6.249, 9.36, 9.82], [9.076, 4.493, 12.15], [1.814, 0.02, 10.082], [10.345, 1.508, 9.714], [6.439, 5.595, 9.478], [3.731, 3.569, 11.694], [1.259, 4.335, 6.044], [4.125, 8.691, 8.588], [10.389, 5.305, 11.637], [7.865, 5.227, 7.26], [2.407, 1.551, 6.32], [5.359, 6.48, 11.814], [5.161, 6.468, 13.431], [0.943, 5.465, 8.467], [9.067, 4.085, 7.339], [7.733, 9.148, 9.294], [2.615, 0.162, 12.521], [0.387, 9.993, 7.87], [6.051, 9.482, 13.854], [4.127, 2.751, 16.206], [1.448, 0.438, 5.624], [9.28, 4.376, 13.754], [7.952, 1.337, 17.134], [7.754, 7.709, 8.558], [8.998, 3.056, 11.399], [8.077, 10.421, 8.325], [6.198, 5.3, 11.042], [7.396, 2.731, 17.8], [0.643, 8.482, 5.687], [5.111, 9.277, 6.248], [0.287, 9.986, 6.246], [4.492, 8.036, 7.132], [2.027, 2.975, 5.587], [0.948, 0.635, 8.871], [1.867, 4.512, 7.547], [1.785, 3.623, 14.984], [8.15, 9.798, 21.094], [5.872, 2.67, 18.32], [4.269, 9.791, 22.581], [2.799, 4.698, 16.932], [9.916, 1.061, 18.425], [8.848, 8.794, 16.733], [5.626, 10.038, 18.419], [1.654, 6.358, 17.182], [5.831, 7.872, 13.918], [4.593, 7.974, 18.486], [0.315, 1.037, 22.191], [1.894, 9.662, 17.386], [7.035, 1.049, 20.811], [8.383, 6.376, 18.684], [5.684, 5.076, 14.039], [5.566, 1.044, 22.205], [6.958, 6.108, 17.111], [2.907, 6.282, 21.1], [3.175, 9.722, 19.029], [1.46, 9.784, 22.619], [5.665, 6.169, 18.78], [4.269, 6.286, 22.582], [3.139, 6.262, 18.936], [1.461, 6.282, 22.619], [2.331, 1.164, 14.764], [6.714, 6.298, 22.633], [1.464, 2.783, 22.618], [7.891, 4.153, 17.188], [4.319, 4.542, 20.617], [0.317, 8.035, 22.196], [4.315, 1.039, 20.619], [0.316, 4.534, 22.195], [2.116, 2.452, 16.632], [3.208, 0.675, 17.046], [4.272, 2.794, 22.574], [0.449, 9.83, 18.874], [4.057, 4.326, 15.063], [9.771, 8.097, 18.5], [8.325, 6.537, 15.474], [4.395, 1.123, 18.536], [0.429, 6.253, 18.809], [9.736, 4.569, 18.446], [9.562, 1.049, 20.608], [3.216, 2.802, 18.89], [9.566, 8.043, 20.612], [4.319, 8.034, 20.622], [9.519, 9.798, 22.566], [5.566, 4.544, 22.207], [8.152, 6.298, 21.1], [0.985, 6.505, 15.029], [7.037, 8.046, 20.814], [6.715, 2.795, 22.627], [6.712, 9.795, 22.624], [8.378, 9.792, 18.934], [4.305, 4.612, 18.374], [6.206, 7.996, 17.117], [1.788, 1.034, 20.803], [9.52, 6.292, 22.573], [8.468, 2.751, 19.049], [8.15, 2.798, 21.096], [2.905, 9.785, 21.102], [0.666, 0.815, 16.854], [7.196, 9.835, 17.209], [9.116, 8.69, 13.316], [9.564, 4.546, 20.611], [1.793, 8.033, 20.81], [7.037, 4.551, 20.816], [1.789, 4.534, 20.805], [5.317, 5.065, 16.614], [9.523, 2.794, 22.568], [5.568, 8.041, 22.209], [2.905, 2.786, 21.097], [2.075, 7.406, 13.887], [3.19, 7.955, 17.076], [-0.032, 5.02, 16.684], [0.649, 8.107, 17.049], [9.908, 5.495, 14.997], [3.643, 6.394, 14.096], [7.072, 9.703, 15.128], [8.517, 8.305, 14.959], [0.417, 2.869, 18.277], [1.877, 2.509, 13.55]]}, "run_times": ["melt and quench of 2 cells with the learned potential PET-MAD, 64 runs (154 atoms): 1,950 to 4,652 s each on 4 vCPUs (AMD EPYC, Intel Xeon).", "r²SCAN relaxation, 128 runs (154 atoms): 86 to 663 s each on 16 vCPUs (AMD EPYC, Intel Xeon).", "HSE06 single point, 4 runs (154 atoms): 330 to 685 s each on 16 vCPUs (AMD EPYC, Intel Xeon)."]}